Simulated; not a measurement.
{"formula": "BaBi2", "space_group": "C2/m", "property": "electric field gradients and quadrupole couplings", "method": {"name": "r²SCAN+rVV10", "program": "dft", "known_error": "In our tests on 74 crystals, 83 quadrupole couplings of various elements lay typically 10% from the measured ones, and within 25% four times in five, though small ones can be far off."}, "notes": ["The gradients are for atoms at rest. Vzz is the tensor's principal value of largest size. A coupling is the size of eQVzz/h, for the isotope's tabulated quadrupole moment Q (Stone, IAEA, INDC(NDS)-0833, 2021, and for Bi arXiv:2503.19488). A site's number counts its element's sites in the structure's order. The gradients are calculated with harder PAW data than usual, which can change the gradients at elements other than Bi by about a tenth.", "Spin–orbit coupling is left out, which can move the gradients at and beside Bi. In our tests it moved some heavy elements' by next to nothing, and Bi's in Bi₂Se₃ by over half."], "caution": "Some of these results are doubtful; see the notes after them.", "structure": {"cell": {"a": 12.863, "b": 5.207, "c": 7.101, "beta": 99.48}, "sites": [["Ba", "4i", 0.1277, 0, 0.3109], ["Bi", "4i", 0.1986, 0, 0.8484], ["Bi", "4i", 0.4302, 0, 0.2998]], "relaxed_in": "r²SCAN+rVV10", "starting_structure": "a calculated one from the Open Quantum Materials Database"}, "values": {"sites": {"Ba": {"Vzz_1e21_V_per_m2": 3.32, "asymmetry": 0.94, "isotope": "137Ba", "quadrupole_coupling_size_MHz": 18.9, "highest_NQR_line_MHz": 10.8}, "Bi1": {"Vzz_1e21_V_per_m2": -95.9, "asymmetry": 0.24, "Vzz_axis": "at 84° to its shortest bond (to Bi)", "isotope": "209Bi", "quadrupole_coupling_size_MHz": 979, "highest_NQR_line_MHz": 162}, "Bi2": {"Vzz_1e21_V_per_m2": -67.1, "asymmetry": 0.31, "Vzz_axis": "at 84° to its shortest bond (to Bi)", "isotope": "209Bi", "quadrupole_coupling_size_MHz": 685, "highest_NQR_line_MHz": 113}}}, "ground_state": {"method": "r²SCAN+rVV10", "program": "dft", "energy_above_hull_meV_per_atom": 87, "magnetic_order": "none"}, "notes_on_the_results": {"notes": ["By Löwdin's projections, Bi1's p orbital along the axis of Vzz holds 1.42 electrons, and the two across it 0.97 each on average; Bi2's p orbital along the axis of Vzz holds 1.35 electrons, and the two across it 1.00 each on average. These counts move charge from anions to cations, so they compare only between sites with like neighbours, and to about 0.03 electron. In our tests such counts followed large changes of a gradient, but not always those of about 10%.", "At Ba, a coarser mesh of k-points may change the gradient by up to a quarter, or by 0.04 × 10²¹ V/m² where it is small.", "Where the asymmetry is near 1, Vzz's sign and axis say little.", "The remaining notes are on the crystal's structure and ground state.", "The crystal lies 87 meV per atom above another structure of this formula, one built by analogy with a form of BaSb₂, in space group P2_1/m."]}, "run_times": {"this_property": ["r²SCAN+rVV10 single point with electric field gradients, 2 runs (6 atoms, 800 eV cutoff): 80 s (768 k-points) and 2.3 min (1,920 k-points) on 16 vCPUs (Intel Xeon).", "r²SCAN+rVV10 single point (6 atoms, 392 k-points): 16 s on 16 vCPUs (Intel Xeon).", "Together these used 62 vCPU-minutes."]}}